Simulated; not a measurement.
{"formula": "Ga6Al7", "space_group": "C2/m", "property": "electric field gradients and quadrupole couplings", "method": {"name": "r²SCAN", "program": "dft", "known_error": "In our tests on 74 crystals, 83 quadrupole couplings of various elements lay typically 10% from the measured ones, and within 25% four times in five, though small ones can be far off."}, "notes": ["The gradients are for atoms at rest. Vzz is the tensor's principal value of largest size. A coupling is the size of eQVzz/h, for the isotope's tabulated quadrupole moment Q (Stone, IAEA, INDC(NDS)-0833, 2021). A site's number counts its element's sites in the structure's order."], "caution": "Some of these results are doubtful; see the notes after them.", "values": {"sites": {"Ga1": {"Vzz_1e21_V_per_m2": -5.62, "asymmetry": 0.94, "isotope": "69Ga", "quadrupole_coupling_size_MHz": 23.2, "highest_NQR_line_MHz": 13.2}, "Ga2": {"Vzz_1e21_V_per_m2": -2.98, "asymmetry": 0.24, "isotope": "69Ga", "quadrupole_coupling_size_MHz": 12.3, "highest_NQR_line_MHz": 6.22}, "Ga3": {"Vzz_1e21_V_per_m2": -1.28, "asymmetry": 0.96, "isotope": "69Ga", "quadrupole_coupling_size_MHz": 5.28, "highest_NQR_line_MHz": 3.02}, "Al1": {"Vzz_1e21_V_per_m2": -2.43, "asymmetry": 0.21, "Vzz_axis": "at 33° to its shortest bond (to Al)", "isotope": "27Al", "quadrupole_coupling_size_MHz": 8.6, "highest_NQR_line_MHz": 2.56}, "Al2": {"Vzz_1e21_V_per_m2": -1.05, "asymmetry": 0.35, "Vzz_axis": "at 51° to its shortest bond (to Ga)", "isotope": "27Al", "quadrupole_coupling_size_MHz": 3.72, "highest_NQR_line_MHz": 1.09}, "Al3": {"Vzz_1e21_V_per_m2": -0.86, "asymmetry": 0.52, "Vzz_axis": "at 26° to its shortest bond (to Al)", "isotope": "27Al", "quadrupole_coupling_size_MHz": 3.06, "highest_NQR_line_MHz": 0.877}}}, "structure": {"cell": {"a": 9.503, "b": 5.391, "c": 9.656, "beta": 112.63}, "sites": [["Ga", "4i", 0.1432, 0, 0.4968], ["Ga", "4i", 0.3639, 0, 0.0253], ["Ga", "4i", 0.4393, 0, 0.3469], ["Al", "2a", 0, 0, 0], ["Al", "4i", 0.108, 0, 0.7735], ["Al", "8j", 0.156, 0.2512, 0.2584]], "relaxed_in": "r²SCAN", "starting_structure": "a calculated one from the Alexandria database"}, "ground_state": {"method": "r²SCAN", "program": "dft", "energy_above_hull_meV_per_atom": 143, "magnetic_order": "none"}, "notes_on_the_results": {"notes": ["At Al3, a coarser mesh of k-points changes the gradient by 8%.", "By Löwdin's projections, Al1's p orbital along the axis of Vzz holds 0.73 electrons, and the two across it 0.65 each on average; Al2's p orbital along the axis of Vzz holds 0.66 electrons, and the two across it 0.64 each on average; Al3's p orbital along the axis of Vzz holds 0.67 electrons, and the two across it 0.66 each on average. These counts move charge from anions to cations, so they compare only between sites with like neighbours, and to about 0.03 electron. In our tests an imbalance of under 0.2 electron followed the gradient poorly.", "At Ga1, Ga2 and Ga3, a coarser mesh of k-points may change the gradient by up to a quarter, or by 0.04 × 10²¹ V/m² where it is small.", "Where the asymmetry is near 1, Vzz's sign and axis say little."]}, "run_times": {"this_property": ["r²SCAN single point with electric field gradients, 2 runs (13 atoms): 7 s (405 k-points) and 10 s (864 k-points) on 16 vCPUs (AMD EPYC).", "r²SCAN single point (13 atoms, 405 k-points): 11 s on 16 vCPUs (AMD EPYC).", "Together these used 7.5 vCPU-minutes."]}}